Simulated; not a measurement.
{"formula": "Ni2PtSb", "space_group": "P4/mmm", "property": "relaxed structure and formation energy", "method": {"name": "r²SCAN", "program": "our DFT code", "known_error": "On magnetic metals in our tests, it missed measured formation enthalpies by 0.08 eV per atom and volumes by 2% on average. Its competing phases and elements may have used any of our builds. Put on one zero, their energies agreed within 0.13 meV per atom in nine of ten, but about one magnetic run in fifty ended in another state."}, "notes": ["A learned potential took the relaxation's first steps, and DFT finished it. No distortion of lower symmetry was looked for, except any that an order of spins or orbitals brings, so the crystal may be unstable against one.", "The values with spin–orbit coupling rest on a further run, with no atom moved and the spins started along c. All the others leave it out. In our tests on six compounds, our DFT code and VASP differed by 0.01 eV per atom on average in the coupling's effect on the formation energy.", "The hull is built from a list of measured and predicted phases of these elements, in the same method. Most of those were relaxed by a learned potential and then loosely by DFT, which in a few left the potential's cell as it was.", "In our tests the cohesive energies of 22 transition metals missed by 0.4 eV per atom on average, and a compound carries its elements' errors in proportion.", "The states at the Fermi level are averaged over about 0.1 eV.", "The formation energy is relative to ferromagnetic fcc Ni, fcc Pt and rhombohedral Sb.", "Our list of phases has no other structure of this formula, so none was compared."], "caution": "Some of these results are doubtful; see the notes after them.", "structure": {"cell": {"a": 3.92, "c": 3.64}, "sites": [["Ni", "2e", 0, 0.5, 0.5], ["Pt", "1a", 0, 0, 0], ["Sb", "1c", 0.5, 0.5, 0]], "relaxed_in": "r²SCAN", "before_relaxation": {"source": "a calculated one from the Alexandria database", "space_group": "P4/mmm", "cell": {"a": 3.951, "c": 3.69}, "sites": [["Ni", "2e", 0, 0.5, 0.5], ["Pt", "1a", 0, 0, 0], ["Sb", "1c", 0.5, 0.5, 0]]}}, "values": {"formation_energy_eV_per_atom": -0.142, "energy_above_hull_meV_per_atom": 101, "cohesive_energy_eV_per_atom": 4.53, "band_gap_eV": 0.0, "states_at_fermi_level_per_eV_per_atom": 0.48, "unenhanced_sommerfeld_coefficient_mJ_per_K2_per_mol_of_atoms": 1.14, "density_g_per_cm3": 12.89, "volume_Å3_per_atom": 13.98, "magnetic_order": "antiferromagnetic", "kind_of_order_is_decided_in_this_method": false, "net_moment_μB_per_formula_unit": 0.0, "formation_energy_with_spin_orbit_eV_per_atom": -0.128, "band_gap_with_spin_orbit_eV": 0.0, "states_at_fermi_level_with_spin_orbit_per_eV_per_atom": 0.51, "dimensions_of_bonding": 3, "is_polar": false, "nearest_neighbours_Å": {"Ni–Pt": 2.67, "Ni–Sb": 2.67}, "neighbours": {"Ni": "4 Pt at 2.67 Å, 4 Sb at 2.67 Å and 4 Ni at 2.77 Å [cuboctahedron]", "Pt": "8 Ni at 2.67 Å and 4 Sb at 2.77 Å [cuboctahedron]", "Sb": "8 Ni at 2.67 Å and 4 Pt at 2.77 Å [cuboctahedron]"}, "shortest_distances_of_other_pairs_Å": {"Pt–Pt": 3.64, "Sb–Sb": 3.64}, "lowest_mixture_of_other_formulas": [{"formula": "Ni3Pt", "space_group": "Pm-3m", "share_of_atoms": 0.5, "formation_energy_eV_per_atom": -0.09, "structure_is_from": "the Materials Project"}, {"formula": "PtSb2", "space_group": "Pa-3", "share_of_atoms": 0.375, "formation_energy_eV_per_atom": -0.53, "structure_is_from": "the Materials Project"}, {"formula": "Ni", "share_of_atoms": 0.125}], "energy_above_that_mixture_meV_per_atom": 101}, "notes_on_the_results": {"notes": ["The magnetic order is undecided, since the lowest states are too close to rank with confidence. Only some starts reach its moments, and DFT often gives such a metal moments that the real one lacks, so this one's may not be real."]}, "run_times": {"relaxation_and_ground_state": ["The learned potential PET-OMat, first guess at the structure, which DFT may not use (4 atoms): 8 s on 4 vCPUs (AMD EPYC).", "Our DFT code, r²SCAN single point, 11 runs: from 4 s (4 atoms, 600 k-points, light settings) to 17 s (8 atoms, 300 k-points, spin-polarised, light settings) on 4 vCPUs (AMD EPYC), summing to 1.9 min.", "Our DFT code, r²SCAN single point (8 atoms, 2,025 k-points, spin-polarised): 24 s on 16 vCPUs (AMD EPYC).", "Our DFT code, r²SCAN relaxation (4 atoms, 640 k-points, 5 steps): 9 s on 4 vCPUs (AMD EPYC).", "Our DFT code, r²SCAN relaxation, 2 runs (4 atoms): 9 s (3,718 k-points, 4 steps) and 10 s (4,050 k-points, 5 steps) on 16 vCPUs (AMD EPYC).", "Our DFT code, r²SCAN single point with band energies (8 atoms, 2,025 k-points, bands at 280 k-points, spin-polarised): 29 s on 16 vCPUs (AMD EPYC).", "Our DFT code, r²SCAN single point with density of states (8 atoms, 6×6×6 k-mesh, 12×12×12 k-mesh for the density of states, spin-polarised): 17 s on 16 vCPUs (AMD EPYC).", "Our DFT code, r²SCAN+SOC single point with density of states (8 atoms, 6×6×6 k-mesh, 12×12×12 k-mesh for the density of states): 43 s on 16 vCPUs (AMD EPYC).", "Together these used 44 vCPU-minutes."]}}